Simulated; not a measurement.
{"step": "SiH3Br* → SiH2Br* + H*", "face": "Mo(111)", "about": "Part of a network of reactions for the thermal atomic layer deposition of Mo on itself. The slab was cut from the crystal at rev-vdW-DF2's lattice (a = 3.149 Å), and is 9.7 Å thick, with its lowest 50% of atoms held. In rev-vdW-DF2 its surface energy is 8% above that of the lowest face that was tried, (110). In rev-vdW-DF2's tests of this slab with Cl, CO and an adatom, a finer k-mesh than the energies' moved an energy of adsorption by up to 0.03 eV (1.5%), a wider cell (where the site was the same) by 0.010 eV (0.6%), and more held layers by 0.06 eV (3.7%), where the percentages are of those energies' mean size.", "method": "Plane-wave PAW DFT in our DFT code. rev-vdW-DF2 made the structures and vibrations, from starts that learned potentials proposed, and r²SCAN+rVV10, optB88-vdW and RPBE are single points on those structures. optB88-vdW is close kin to rev-vdW-DF2, so their agreement shows little, and RPBE has no dispersion, so it binds large fragments too weakly. A star marks what is adsorbed. Each fragment is alone in its cell on a clean face, where a film that grows is crowded and rough. Energies are electronic, with no zero-point energy unless they say so. The slab is Mo84, with its lowest 42 atoms held, in a cell of 1.20 nm² by 25 Å, with a dipole correction. Its k-mesh is 2×2 shifted for structures and 3×3 shifted for energies, which are extrapolated from a Gaussian smearing of 0.2 eV. Each energy had a search for lower electronic states. rev-vdW-DF2's also tested for a magnet, and the other methods have spin only where it found one. Wavenumbers are with the slab held still, so by the reduced mass the stretch of a bond to one of its atoms is too low, by up to about half where that atom is much the lighter. Reactants and products are each at their lowest found, and apart, from runs that aren't among those timed here. For a metal complex that any cycle doses, a whole silane, H2, O2, O3 and N2O, that is only among the forms in which it lands from the gas. Free molecules and solids were relaxed in rev-vdW-DF2 too, in cells and meshes of their own, and each method has one cutoff for them and the slab. Atoms count as bonded within 1.22 times the sum of their covalent radii plus 0.1 Å, and hollows of different stacking aren't told apart.", "search": "The learned potential PET-MAD began 18 scans and 40 guesses with the bonds half made, and refined the lowest, which it also tried at 24 other places. Another learned potential climbed from 32 copies of the lowest tops. DFT tried 1 of the lowest paths, and a lower one may exist. Moves between sites and conformers are taken to be faster than the step. One calculator jumped between all these structures, which is the likely cause of any warning on its trajectory's energy.", "known_errors": ["Against 15 barriers of small molecules on Ru, Rh, Ir and NiAl, derived from measurements (three are those of functionals that match molecular beams, one of them RPBE), the mean absolute error was 0.41 eV (46% of the mean size) in rev-vdW-DF2, 0.50 (55%) in r²SCAN+rVV10, 0.35 (39%) in optB88-vdW and 0.16 (18%) in RPBE. On average rev-vdW-DF2 put the 7 from the gas 0.56 eV (77%) too low, the 5 splittings on the surface 0.29 eV (31%) too low and the 3 recombinations 0.28 eV (22%) too high. In rev-vdW-DF2, 29 differences between them of over 0.2 eV (0.87 on average) were 58% off, and 86% had the right sign. So rev-vdW-DF2 missed our pass mark (0.2 eV and 25%, with differences under 50% off and 85% right in sign). RPBE met it. Trends between faces are barely tested. No measured case had a halogen, a precursor or a large ligand, or was on Mo or a silicide.", "A random 162 steps were searched again on PET-MAD alone, about three times as hard and from another seed. In rev-vdW-DF2 its top was over 0.1 eV lower (about 14% of a typical barrier) in 24, and that much higher in 11. Only 10 of the lower ones were converged saddles that lead to the products, and those were at most 0.5 eV lower.", "As a test of the program alone, VASP made r²SCAN+rVV10 single points on the same structures for 1099 steps of smaller fragments without spin. Its barriers differed from our DFT code's by a mean 0.004 eV (0.6% of their mean size), and by at most 0.03."], "outcome": "The top is a saddle that was converged on DFT's forces, with a negative curvature along its mode. DFT relaxations from its two sides gave the structures before and after it. Those could stop at 0.05 eV/Å, so either may be a shelf and no true minimum.", "top_above_the_reactants_eV": {"rev-vdW-DF2": 0.03, "r²SCAN+rVV10": 0.04, "optB88-vdW": 0.02, "RPBE": 0.03, "range": "0.02 eV, of values near zero (0.02 eV without RPBE)"}, "top_above_the_free_molecule_eV": {"rev-vdW-DF2": -2.05, "r²SCAN+rVV10": -2.29, "optB88-vdW": -1.98, "RPBE": -1.24, "range": "1.05 eV, 56% of their mean size (0.31 eV without RPBE)", "signs": "agree"}, "reaction_energy_eV": {"rev-vdW-DF2": -0.69, "r²SCAN+rVV10": -0.79, "optB88-vdW": -0.7, "RPBE": -0.73, "range": "0.10 eV, 14% of their mean size (0.10 eV without RPBE)", "signs": "agree"}, "rates": {"about": "By transition-state theory, at kT/h over the highest in free energy of the top and the two sides, with no tunnelling, diffusion or count of equivalent paths. Where two fragments meet, a constant is per site, and is to be multiplied by both coverages. The adsorbate's atoms vibrate harmonically on a rigid slab, with imaginary modes and those under 50 cm⁻¹ raised to that, which understates the entropy of what is loosely bound.", "°C": [200, 300, 400], "forward": {"rev-vdW-DF2_zero_point_change_to_the_top_eV": -0.03, "rev-vdW-DF2_prefactor_over_the_top_at_300_°C_per_s": "7.0e+12", "log10_rate_constant_per_s": {"rev-vdW-DF2": [12.8, 12.9, 12.9], "r²SCAN+rVV10": [12.7, 12.8, 12.8], "optB88-vdW": [12.9, 12.9, 12.9], "RPBE": [12.8, 12.8, 12.9], "range": [0.2, 0.1, 0.1], "range_without_RPBE": [0.2, 0.1, 0.1]}}, "backward": {"rev-vdW-DF2_zero_point_change_to_the_top_eV": -0.04, "rev-vdW-DF2_prefactor_over_the_top_at_300_°C_per_s": "9.1e+12", "log10_rate_constant_per_s": {"rev-vdW-DF2": [5.6, 6.9, 7.9], "r²SCAN+rVV10": [4.5, 6.0, 7.1], "optB88-vdW": [5.5, 6.9, 7.8], "RPBE": [5.2, 6.6, 7.6], "range": [1.1, 0.9, 0.8], "range_without_RPBE": [1.1, 0.9, 0.8]}}, "from_the_gas": {"about": "Of an ideal gas that is trapped at every collision, and then either leaves or takes this step, on 15 sites a nm².", "collisions_per_site_and_s_at_10_Pa": [7700.0, 7000.0, 6400.0], "log10_chance_per_collision": {"rev-vdW-DF2": [0.0, 0.0, 0.0], "r²SCAN+rVV10": [0.0, 0.0, 0.0], "optB88-vdW": [0.0, 0.0, 0.0], "RPBE": [0.0, 0.0, 0.0], "range": [0.0, 0.0, 0.0], "range_without_RPBE": [0.0, 0.0, 0.0]}}}, "in_rev-vdW-DF2": {"apart": {"SiH3Br*": "Si to 3 Mo; H to 1 Mo (×2); Br to 1 Mo", "H*": "H to 2 Mo", "SiH2Br*": "Si to 2 Mo; H to 1 Mo; Br to 1 Mo"}, "along_the_path": {"before": {"eV_against_the_top_on_the_structures_mesh": -0.04, "parting_Si1–H4_Å": 1.77, "bonded": "Si to 3 Mo; H to 1 Mo (×2); Br to 1 Mo"}, "top": {"eV_against_the_top_on_the_structures_mesh": 0.0, "parting_Si1–H4_Å": 2.18, "bonded": "Si to 3 Mo; H to 1 Mo (×2); Br to 1 Mo"}, "after": {"eV_against_the_top_on_the_structures_mesh": -0.78, "parting_Si1–H4_Å": 4.03, "bonded": "Si to 3 Mo; H to 1 Mo; H to 2 Mo; Br to 1 Mo"}}, "at_the_top": {"bonds_to_the_slab_Å": {"Si1–Mo(s)": [2.49, 2.8, 2.82], "H3–Mo(s)": [1.91], "H4–Mo(s)": [1.8], "Br5–Mo(s)": [2.69]}, "own_bonds_Å": {"Si1–H2": 1.5, "Si1–H3": 1.68, "Si1–Br5": 2.46}, "bader_charge_e": -0.83, "bader_charges_e": {"Si1": 1.33, "H2": -0.61, "H3": -0.58, "H4": -0.39, "Br5": -0.57}, "work_function_eV": {"clean": 4.27, "with_it": 4.52}, "d_band_centre_of_the_bonded_atoms_when_clean_eV": -0.12, "largest_move_of_a_slab_atom_Å": 0.11, "wavenumbers_cm-1": "320i 45 46 104 142 212 283 395 486 570 748 1214 1345 1556 2111", "structure_Å": "Si1 0.00 0.00 1.64; H2 0.05 0.85 2.87; H3 -1.64 -0.27 1.86; H4 2.14 0.45 1.65; Br5 0.63 -2.17 2.61; Mo(s) 0.23 -0.60 -0.77; Mo(s) 1.92 1.31 0.08; Mo(s) -2.36 -0.13 0.10; Mo(s) 1.05 -3.03 0.10"}}, "doubts": ["Some of these results are doubtful; see the notes after them."], "notes_on_the_results": {"doubts": ["On PET-MAD the molecule broke as it landed in 36 of 40 tries, so it probably also has a faster way to split than this one."]}, "run_times": ["a search for a fragment's poses with the learned potential PET-MAD (89 atoms): 577 s on 16 vCPUs (Intel Xeon).", "a search for a step's saddles with the learned potential PET-MAD (89 atoms): 844 s on 16 vCPUs (Intel Xeon).", "rev-vdW-DF2 search for a saddle and its ends in our DFT code, with the learned potential PET-MAD choosing the steps (89 atoms): 1,073 s on 16 vCPUs (Intel Xeon).", "rev-vdW-DF2 relaxation of a slab in our DFT code (84 atoms): 71 s on 16 vCPUs (Intel Xeon).", "rev-vdW-DF2 single point on a slab in our DFT code, with a search for lower electronic states, 3 runs (84 to 89 atoms): 55 to 929 s each on 16 vCPUs (AMD EPYC, Intel Xeon).", "r²SCAN+rVV10 single point on a slab in our DFT code, with a search for lower electronic states, 2 runs (84 to 89 atoms): 183 to 352 s each on 16 vCPUs (AMD EPYC).", "optB88-vdW single point on a slab in our DFT code, with a search for lower electronic states, 2 runs (84 to 89 atoms): 81 to 126 s each on 16 vCPUs (Intel Xeon).", "RPBE single point on a slab in our DFT code, with a search for lower electronic states, 2 runs (84 to 89 atoms): 59 to 168 s each on 16 vCPUs (AMD EPYC, Intel Xeon).", "searches for saddles and their ends with a learned potential, and not DFT (89 atoms): 27 s on one shared H100.", "rev-vdW-DF2 force constants of an adsorbate by finite differences in our DFT code (89 atoms): 589 s on 16 vCPUs (AMD EPYC)."]}